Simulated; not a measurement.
{"formula": "KB5O7(OH)2", "space_group": "P2_1/c", "property": "band gap", "method": {"name": "HSE06, without phonons or spin–orbit coupling, but for the values that name the coupling", "program": "dft"}, "notes": ["Coordinates of k are in the reciprocal axes of the conventional cell."], "structure": {"cell": {"a": 7.676, "b": 9.05, "c": 12.277, "beta": 119.14}, "sites": [["K", "4e", 0.1517, 0.0761, 0.2654], ["H", "4e", 0.1929, 0.0895, 0.027], ["H", "4e", 0.4492, 0.5778, 0.6444], ["B", "4e", 0.0191, 0.7482, 0.536], ["B", "4e", 0.2587, 0.5634, 0.0751], ["B", "4e", 0.2785, 0.7028, 0.2533], ["B", "4e", 0.38, 0.6491, 0.4727], ["B", "4e", 0.4545, 0.1577, 0.5719], ["O", "4e", 0.0869, 0.7324, 0.6601], ["O", "4e", 0.0989, 0.6467, 0.9906], ["O", "4e", 0.1324, 0.1665, 0.0532], ["O", "4e", 0.2505, 0.6311, 0.3505], ["O", "4e", 0.3154, 0.0466, 0.5208], ["O", "4e", 0.3516, 0.5912, 0.198], ["O", "4e", 0.3572, 0.5623, 0.5565], ["O", "4e", 0.4242, 0.6748, 0.805], ["O", "4e", 0.4685, 0.2467, 0.4842]], "relaxed_in": "r²SCAN", "starting_structure": "a measured one from the Crystallography Open Database"}, "values": {"band_gap_eV": 7.68, "gap_type": "indirect", "valence_top_at": "zone-boundary point k = (0.5, 0, 0)", "conduction_bottom_at": "Γ", "least_direct_gap_eV": 7.77, "least_direct_gap_at": "Γ", "band_gap_with_spin_orbit_eV": 7.68}, "ground_state": {"method": "r²SCAN", "program": "dft", "energy_above_hull_meV_per_atom": 0, "band_gap_eV": 6.56, "magnetic_order": "none"}, "notes_on_the_results": {"notes": ["Spin–orbit coupling doesn't change the gap in r²SCAN on this structure, and so is taken not to change HSE06's."], "on_the_method": {"known_error": "In our tests on 19 crystals other than halides to which it gave over 6 eV, HSE06 missed the measured gap, mostly an edge of absorption, by 0.65 eV on average, and was usually too narrow."}}, "run_times": {"this_property": ["HSE06 single point with band energies (68 atoms, 12 k-points, bands at 6 k-points): 33 s on 32 vCPUs (AMD EPYC).", "r²SCAN+SOC single point with band energies (68 atoms, 18 k-points, with a search for the band edges over many further k-points): 48 s on 16 vCPUs (AMD EPYC).", "Together these used 30 vCPU-minutes.", "Of these, the runs added for a study of the band edges with spin–orbit coupling (methods run: r²SCAN+SOC) used 13 vCPU-minutes.", "A calculation may also rest on runs that weren't added for it."]}}